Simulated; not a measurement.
{"film": "amorphous TeO₂", "guest": "Ge", "method": "Plane-wave PAW DFT in our DFT code, at Γ, in fixed periodic cells with one added atom of the guest. Many starts were proposed by a learned potential, and r²SCAN found every structure here, with a cutoff of 330 eV, coarse grids and a held total spin. Energies are single points at those structures, with a free spin and the program's search for lower electronic states, in r²SCAN, r²SCAN+rVV10 and PBEsol at 570 eV, and in HSE06 and DD-PBE0 at 510 eV. (The cutoffs are smooth, and the program's warnings quote their upper ends, 10% higher.) Another method may prefer another site, spin or path than r²SCAN's. DD-PBE0 is PBE0 with 1/ε∞ of exact exchange, here 0.22. A full shell with a wide gap was tested for a magnetic state only in r²SCAN. There is no spin–orbit coupling, and no thermal or zero-point term. A cell's highest filled and lowest empty Kohn–Sham levels are given where they lie at the guest, shifted for its images, which can put them outside the gap.", "cells": "The film is modelled by 6 periodic cells, with no surface, which were chosen from 8 for a low energy and a wide gap. First the learned potential PET-MAD-S 1.6 quenched them from the melt at a median rate of about 50 K/ps, with springs to keep hot anions from pairing. r²SCAN, in an earlier build of our DFT code, then aged each by keeping whichever of over 100 local disturbances lowered it, and r²SCAN+rVV10 relaxed it to zero stress. This record uses 2 of them.", "check_against_measurements": "We found no measured energy of solution or charge level to check these against. Ten ions' bonds in silica, two silicate glasses and As₂Se₃ were a mean of 3.7% from those in X-ray absorption, and mostly too long, which missed our mark of 3%. The measured ions have compensating charges nearby, which these lack, and six are in a glass of another composition.", "known_errors": "Cells scatter by a median 0.14 eV, and in 10 trials another seed's first search moved the stablest energy by a mean of 0.15 eV (each about 6% of a typical one), and at worst by 0.65 eV. In cells four times as large, 9 energies at charge +1 moved by a mean of 0.02 eV (about 1%), 16 at +2 by 0.10 eV (2%), and 10 at higher charges by 0.25 eV (5%), and at worst by 0.53 eV. About a tenth of charged sites have a potential that is centred away from the guest, and can be further off. VASP's r²SCAN, at the same structures, differed from 21 energies of solution by a mean of 0.04 eV (1.5%). A search twice as hard found a site over 0.1 eV lower for 16 of 81 charges, and ended that much higher for 3. Real films have rarer and deeper sites, and other defects, than a few small cells do, and their density may differ.", "film_alone": {"atoms_in_a_cell": {"O": 68, "Te": 34}, "density_g_per_cm3": 5.61, "r²SCAN_permittivity_at_Γ_as_a_median_of_three_cells": {"static": 24.56, "optical": 4.49}, "gap_at_Γ_eV": {"r²SCAN": 3.12, "r²SCAN+rVV10": 3.09, "PBEsol": 2.74, "HSE06": 3.91, "DD-PBE0": 4.42}}, "definitions": "An energy of solution is that of moving one atom from its own crystal (diamond-type Ge, relaxed in each semilocal method on a dense mesh), or from the vacuum, to the lowest site found in a cell. Any electrons go to or from the middle of that method's gap. A real contact sets another Fermi level, and each eV higher adds the charge × 1 eV, so a negative energy needn't mean that the metal dissolves. A charge is the whole cell's, and needn't be the guest's oxidation state. Its images are corrected by Kumagai and Oba's scheme. Charges from 0 to +4 were tried. A learned potential relaxed over 100 starts in a cell, in its voids and its bonds, and at each charge r²SCAN relaxed the lowest few and some others. In cell 1 r²SCAN also started from low sites found there for Ru, Cu and Fe. In cell 2 r²SCAN also started from low sites found there for Hf, W and Zn. The guest replaces no atom, so a slow reaction with the film could end lower. A charge has values only if r²SCAN leaves no loose electron, hole or spin in the film in at least half of the cells, though the film's own bonds may take up or give a pair of electrons. A level under 0 or over the gap lies in a band. Two of the film's atoms count as bonded up to 0.33 Å over their covalent radii's sum, unless both are Si, Ge, B or P and they share two or more N, O or C neighbours. A bond is listed as broken or made only if their distance also changes by over 0.5 Å, and a metal's contacts with metals, Si or Ge aren't listed.", "stablest_charge_at_mid-gap": {"r²SCAN": "+4", "r²SCAN+rVV10": "+4", "PBEsol": "+4", "HSE06": "+4", "DD-PBE0": "+4"}, "its_mean_energy_of_solution_eV": {"from_its_crystal": {"r²SCAN": -1.12, "r²SCAN+rVV10": -1.33, "PBEsol": -1.34}, "from_the_free_atom": {"r²SCAN": -5.0, "r²SCAN+rVV10": -5.39, "PBEsol": -5.49, "HSE06": -5.37, "DD-PBE0": -5.24}}, "references'_moments_μB": {"the_free_atom": 2.0}, "mean_charge_levels_over_the_valence_edge_eV": {"r²SCAN": {"+4/0": 1.77}, "r²SCAN+rVV10": {"+4/0": 1.76}, "PBEsol": {"+4/+2": 1.62, "+2/0": 1.62}, "HSE06": {"+4/0": 2.33}, "DD-PBE0": {"+4/0": 2.56}}, "methods_agree_on": {"the_stablest_charge": true, "the_sign_from_its_crystal": true, "the_sign_from_the_free_atom": true}, "by_charge": {"0": {"mean_from_its_crystal_eV": {"r²SCAN": -0.29, "r²SCAN+rVV10": -0.49, "PBEsol": -0.35}, "mean_from_the_free_atom_eV": {"r²SCAN": -4.16, "r²SCAN+rVV10": -4.55, "PBEsol": -4.5, "HSE06": -3.86, "DD-PBE0": -3.84}, "r²SCAN_lowest_sites": {"cell 1": {"from_its_crystal_eV": -0.44, "film's_bonds_changed": {"broken": {"Te–O": 26}, "made": {"Te–O": 26}}, "neighbours_Å": "O 1.79, O 1.80, O 1.87, O 2.18, Te 2.60", "guest's_Bader_charge_e": 1.94, "cell's_moment_μB": 0, "atoms_within_3.6_Å_of_the_guest_xyz": "O 0.97 -0.20 1.49; O -1.09 1.42 0.18; O 1.38 1.00 -0.79; O -1.64 -0.82 1.17; Te -0.99 -1.81 -1.59; O 2.08 -1.55 -0.67; Te -2.62 0.77 1.34; O 0.00 -3.11 -0.29; Te 3.05 0.08 -0.70; O -1.30 -0.24 -2.85; Te 0.16 -0.57 3.22; O -0.95 1.01 3.14"}, "cell 2": {"from_its_crystal_eV": -0.14, "film's_bonds_changed": {"broken": {"Te–O": 5}, "made": {"Te–O": 1}}, "neighbours_Å": "O 1.78, O 1.78, O 1.79, Te 2.54", "guest's_Bader_charge_e": 1.86, "cell's_moment_μB": 0, "highest_filled_level": {"over_the_film's_valence_edge_eV": 0.71, "share_on_the_guest": 0.03}, "atoms_within_3.6_Å_of_the_guest_xyz": "O -0.02 -1.56 -0.85; O -0.26 1.02 -1.43; O 1.71 0.45 0.30; Te -1.91 0.86 1.44; O 0.82 -2.04 1.48; O 0.96 0.56 2.94; O -1.81 -2.43 0.99; Te -0.28 -3.23 0.08; O -2.97 1.42 -0.26; Te 1.09 1.99 -2.42; Te 2.66 0.87 1.91; O 0.88 3.35 -0.94"}}}, "+1": {"mean_from_its_crystal_eV": {"r²SCAN": -0.13, "r²SCAN+rVV10": -0.34, "PBEsol": -0.16}, "mean_from_the_free_atom_eV": {"r²SCAN": -4.01, "r²SCAN+rVV10": -4.4, "PBEsol": -4.31, "HSE06": -3.85, "DD-PBE0": -3.8}, "r²SCAN_lowest_sites": {"cell 1": {"from_its_crystal_eV": -0.36, "charge_correction_in_that_eV": 0.05, "film's_bonds_changed": {"broken": {"Te–O": 26}, "made": {"Te–O": 24}}, "neighbours_Å": "O 1.79, O 1.80, O 1.88, O 2.18, Te 2.60", "guest's_Bader_charge_e": 1.94, "cell's_moment_μB": 1.0, "atoms_within_3.6_Å_of_the_guest_xyz": "O 0.98 -0.23 1.48; O -1.09 1.42 0.19; O 1.38 0.99 -0.78; O -1.63 -0.83 1.18; Te -1.02 -1.80 -1.58; O 2.06 -1.57 -0.73; Te -2.61 0.76 1.36; O -1.28 -0.24 -2.84; O -0.02 -3.11 -0.30; Te 3.05 0.07 -0.72; Te 0.17 -0.58 3.21; O -0.93 1.00 3.13"}, "cell 2": {"from_its_crystal_eV": 0.1, "charge_correction_in_that_eV": 0.09, "film's_bonds_changed": {"broken": {"Te–O": 3}}, "neighbours_Å": "O 1.75, O 1.76, O 1.79, Te 2.60", "guest's_Bader_charge_e": 1.95, "cell's_moment_μB": 1.0, "guest's_Hirshfeld_moment_μB": 0.08, "highest_filled_level": {"over_the_film's_valence_edge_eV": 1.07, "share_on_the_guest": 0.07}, "lowest_empty_level": {"over_the_film's_valence_edge_eV": 2.12, "share_on_the_guest": 0.08}, "atoms_within_3.6_Å_of_the_guest_xyz": "O 0.79 0.70 -1.40; O -1.63 0.44 -0.50; O 0.26 -1.77 0.06; Te 1.01 1.14 2.10; O -1.13 -1.20 2.26; O 0.93 2.56 0.67; O 3.00 -0.40 -0.36; Te 0.50 -2.55 1.82; O 1.29 -1.39 -2.64; Te 2.50 0.03 -2.16; Te -3.50 0.47 -0.27"}}}, "+2": {"mean_from_its_crystal_eV": {"r²SCAN": -0.57, "r²SCAN+rVV10": -0.78, "PBEsol": -0.85}, "mean_from_the_free_atom_eV": {"r²SCAN": -4.45, "r²SCAN+rVV10": -4.84, "PBEsol": -5.0, "HSE06": -4.44, "DD-PBE0": -4.4}, "r²SCAN_lowest_sites": {"cell 1": {"from_its_crystal_eV": -0.78, "charge_correction_in_that_eV": 0.17, "film's_bonds_changed": {"broken": {"Te–O": 25}, "made": {"Te–O": 25}}, "neighbours_Å": "O 1.79, O 1.83, O 1.89, O 2.03, Te 2.59", "guest's_Bader_charge_e": 2.0, "cell's_moment_μB": 0, "atoms_within_3.6_Å_of_the_guest_xyz": "O 0.67 -0.05 1.66; O 1.18 1.27 -0.59; O -1.32 1.33 0.27; O 1.50 -1.29 -0.47; Te -1.50 -1.57 -1.41; O -2.03 -0.91 1.41; O -0.53 -2.98 -0.20; Te 2.97 0.61 -0.35; O -1.67 -0.05 -2.74; Te -2.80 0.79 1.42; Te -0.12 -0.43 3.37; Te 1.38 -3.23 -0.03"}, "cell 2": {"from_its_crystal_eV": -0.36, "charge_correction_in_that_eV": 0.3, "film's_bonds_changed": {"broken": {"Te–O": 1}, "made": {"Te–O": 1}}, "neighbours_Å": "O 1.89, O 1.90, O 1.92", "guest's_Bader_charge_e": 1.35, "cell's_moment_μB": 0, "atoms_within_3.6_Å_of_the_guest_xyz": "O -0.12 -1.45 1.20; O 1.50 0.33 1.12; O 0.92 -1.05 -1.32; Te 1.50 -1.46 2.41; Te 2.89 1.56 0.21; O -1.66 1.25 -2.73; Te -1.68 -0.89 -2.91; Te 2.42 -0.86 -2.47; O 3.48 0.18 -0.87"}}}, "+4": {"mean_from_its_crystal_eV": {"r²SCAN": -1.12, "r²SCAN+rVV10": -1.33, "PBEsol": -1.34}, "mean_from_the_free_atom_eV": {"r²SCAN": -5.0, "r²SCAN+rVV10": -5.39, "PBEsol": -5.49, "HSE06": -5.37, "DD-PBE0": -5.24}, "r²SCAN_lowest_sites": {"cell 1": {"from_its_crystal_eV": -1.69, "charge_correction_in_that_eV": 0.62, "film's_bonds_changed": {"broken": {"Te–O": 26}, "made": {"Te–O": 26}}, "neighbours_Å": "O 1.77, O 1.77, O 1.79, O 1.87, O 2.02", "guest's_Bader_charge_e": 2.5, "cell's_moment_μB": 0, "atoms_within_3.6_Å_of_the_guest_xyz": "O 0.22 -1.07 -1.39; O 0.95 -0.56 1.39; O -1.12 1.40 0.06; O 1.42 1.10 -0.55; O -1.65 -0.92 0.71; Te -2.68 0.63 1.12; Te -1.32 -2.11 -1.87; O -1.05 0.71 2.90; Te 0.06 -0.86 3.15; Te 3.24 0.49 -0.32; Te 1.49 2.28 1.88; O -0.51 -3.42 -0.47"}, "cell 2": {"from_its_crystal_eV": -0.55, "charge_correction_in_that_eV": 0.81, "film's_bonds_changed": {"broken": {"Te–O": 4}, "made": {"Te–O": 1}}, "neighbours_Å": "O 1.84, O 1.86, O 1.87, O 1.90, O 1.96, O 1.99", "guest's_Bader_charge_e": 2.55, "cell's_moment_μB": 0, "atoms_within_3.6_Å_of_the_guest_xyz": "O 0.17 -1.83 -0.05; O 0.58 -0.04 1.77; O -1.79 0.09 0.52; O 1.73 0.21 -0.76; O 0.03 1.95 0.21; O -0.89 0.34 -1.74; Te -2.51 1.33 -0.79; Te 1.82 1.92 -1.56; Te 2.05 -1.20 2.06; Te -0.64 2.40 1.97; Te -0.78 -2.83 -1.37"}}}}, "charges_with_no_value": {"+3": "In r²SCAN much of the spin lies in the film, away from the guest, in most or all of the cells."}, "doubts": ["Some of these results are doubtful; see the notes after them."], "notes_on_the_results": {"doubts": ["At charge 0 in cell 1, the charge may only just stay at the guest, as it didn't in the search's first look, which can have been at another site.", "At charge 0 in cell 1, the film ends 0.17 eV lower in r²SCAN once the guest is taken out again, and that gain isn't counted.", "At charge +1 in cell 1, in r²SCAN, r²SCAN+rVV10, PBEsol, HSE06 and DD-PBE0, much of the spin lies in the film, away from the guest.", "At charge +1 in cell 1, the film ends 0.17 eV lower in r²SCAN once the guest is taken out again, and that gain isn't counted.", "At charge +2 in cell 1, a site that was lower only by the film's own settling was passed over.", "At charge +2 in cell 1, the film is close to its structure at another charge, which ends 0.17 eV lower in r²SCAN once the guest is taken out, and that gain isn't counted here either."]}, "run_times": ["the guest's starting places, by geometry alone, 2 runs: 6 s each on 4 vCPUs (AMD EPYC 9755).", "relaxations with a learned potential, and not DFT, 20 runs (103 atoms): 5 to 32 s each on one shared H100.", "relaxations at each charge, in r²SCAN at the searches' cutoff, in our DFT code, 2 runs (103 atoms): 77 to 108 s each on one H100.", "relaxations at each charge, in r²SCAN at the searches' cutoff, in our DFT code, 11 runs (103 atoms): 355 to 2,074 s each on 4 vCPUs (AMD EPYC 9755).", "relaxations of the film with the guest taken out, in r²SCAN at the searches' cutoff, in our DFT code, 8 runs (102 atoms): 426 to 2,373 s each on 4 vCPUs (AMD EPYC 9755).", "single points in r²SCAN, with the search for lower states, in our DFT code, 7 runs (102 atoms): 63 to 419 s each on 8 vCPUs (AMD EPYC 9755).", "single points in r²SCAN, then r²SCAN+rVV10, then PBEsol, with the search for lower states, in our DFT code, 10 runs (102 to 103 atoms): 82 to 661 s each on 8 vCPUs (AMD EPYC, AMD EPYC 9755).", "single points in HSE06, then DD-PBE0, with the search for lower states, in our DFT code, 2 runs (102 atoms): 13 to 18 s each on one H200.", "single points in HSE06, then DD-PBE0, with the search for lower states, in our DFT code, 8 runs (103 atoms): 15 to 38 s each on one H100.", "the free atom in r²SCAN, in our DFT code (1 atoms): 193 s on 8 vCPUs (AMD EPYC).", "the free atom in r²SCAN+rVV10, in our DFT code (1 atoms): 156 s on 8 vCPUs (AMD EPYC).", "the free atom in PBEsol, in our DFT code (1 atoms): 48 s on 8 vCPUs (AMD EPYC).", "the free atom in HSE06, in our DFT code (1 atoms): 116 s on 8 vCPUs (AMD EPYC).", "the free atom in DD-PBE0, in our DFT code (1 atoms): 149 s on 8 vCPUs (AMD EPYC).", "the guest's own crystal, relaxed in r²SCAN, in our DFT code (2 atoms): 9 s on 8 vCPUs (AMD EPYC).", "the guest's own crystal, relaxed in r²SCAN+rVV10, in our DFT code (2 atoms): 16 s on 8 vCPUs (AMD EPYC).", "the guest's own crystal, relaxed in PBEsol, in our DFT code (2 atoms): 8 s on 8 vCPUs (AMD EPYC)."]}